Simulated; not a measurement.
{"formula": "HoNiSn", "space_group": "Pnma", "property": "relaxed structure and formation energy", "method": {"name": "r²SCAN", "program": "our DFT code", "known_error": "On compounds of trivalent lanthanides with 4f in the core in our tests, it missed measured volumes by 1.5% and five formation enthalpies by 0.1 eV per atom on average. Its competing phases and elements may have used one too. Put on one zero, their energies agreed within 0.13 meV per atom in nine of ten, but about one magnetic run in fifty ended in another state."}, "notes": ["A learned potential took the relaxation's first steps, and DFT finished it. No distortion of lower symmetry was looked for, except any that an order of spins or orbitals brings, so the crystal may be unstable against one.", "The values with spin–orbit coupling rest on a further run, with no atom moved. All the others leave it out. The coupling's change in the states at the Fermi level is from a coarse mesh of k-points, which in our tests left it up to 0.06 per eV per atom off.", "The hull is built from a list of measured and predicted phases of these elements, in the same method. Most of those were relaxed by a learned potential and then loosely by DFT, which in a few left the potential's cell as it was.", "The states at the Fermi level are averaged over about 0.1 eV.", "Ho is calculated as trivalent, with its 4f electrons held in the core, so their moment and levels are left out. Its PAW file is pslibrary's, regenerated with an added f projector that was set by agreement with VASP.", "Holding 4f in the core leaves false steps in formation energy from one lanthanide to the next. The energy above the hull mostly cancels these steps. r²SCAN puts grey tin, the reference for Sn, about 0.1 eV per atom too far below white tin, the metal (against the real difference in Mehl et al., arXiv:2010.07168). So a metal's formation energy can be about 0.1 eV too high for each Sn atom, as our fit to measured intermetallics also finds, with a wide scatter. That changes its energy above the hull only where elemental Sn is a competing phase. A frozen 4f shell overstates the lanthanides' contraction. In our r²SCAN tests against measured cells, insulators' volumes were typically 2% too large with Pr or Nd and 1 to 2% too small with Dy to Tm, against 0.5% too large with Y, La or Lu.", "Its values with spin–orbit coupling are our DFT code's without it, plus the changes that VASP finds in r²SCAN, since our DFT code can't add it with our PAW files that hold 4f electrons in the core."], "values": {"formation_energy_eV_per_atom": -0.715, "energy_above_hull_meV_per_atom": 0, "band_gap_eV": 0.0, "states_at_fermi_level_per_eV_per_atom": 0.52, "unenhanced_sommerfeld_coefficient_mJ_per_K2_per_mol_of_atoms": 1.23, "density_g_per_cm3": 9.54, "volume_Å3_per_atom": 19.86, "magnetic_order_without_4f_moments": "none", "formation_energy_with_spin_orbit_eV_per_atom": -0.712, "band_gap_with_spin_orbit_eV": 0.0, "states_at_fermi_level_with_spin_orbit_per_eV_per_atom": 0.53, "dimensions_of_bonding": 3, "is_polar": false, "nearest_neighbours_Å": {"Ni–Sn": 2.57, "Ho–Ni": 2.98}, "neighbours": {"Ho": "6 Ni at 2.98 to 3.27 Å, 6 Sn (2 at 3.09, 2 at 3.17 and 2 at 3.18 Å) and 2 Ho at 3.61 Å", "Ni": "4 Sn (2 at 2.57, 1 at 2.61 and 1 at 2.76 Å) and 6 Ho at 2.98 to 3.27 Å", "Sn": "4 Ni (2 at 2.57, 1 at 2.61 and 1 at 2.76 Å) and 6 Ho (2 at 3.09, 2 at 3.17 and 2 at 3.18 Å)"}, "shortest_distances_of_other_pairs_Å": {"Sn–Sn": 3.73, "Ni–Ni": 3.82}, "lowest_mixture_of_other_formulas": [{"formula": "Ho3Ni2Sn3", "space_group": "Cmcm", "share_of_atoms": 0.667, "formation_energy_eV_per_atom": -0.737, "structure_is_from": "Alexandria"}, {"formula": "HoNi2Sn", "space_group": "P6_3/mmc", "share_of_atoms": 0.333, "formation_energy_eV_per_atom": -0.539, "structure_is_from": "Alexandria"}], "energy_above_that_mixture_meV_per_atom": -44}, "structure": {"cell": {"a": 7.07, "b": 4.437, "c": 7.599}, "sites": [["Ho", "4c", 0.0138, 0.25, 0.203], ["Ni", "4c", 0.2999, 0.25, 0.9158], ["Sn", "4c", 0.1904, 0.25, 0.5872]], "relaxed_in": "r²SCAN", "before_relaxation": {"source": "a calculated one from the Materials Project", "space_group": "Pnma", "cell": {"a": 7.064, "b": 4.418, "c": 7.643}, "sites": [["Ho", "4c", 0.0132, 0.25, 0.2008], ["Ni", "4c", 0.2962, 0.25, 0.9126], ["Sn", "4c", 0.1877, 0.25, 0.5851]]}}, "notes_on_the_results": {"notes": ["The formation energy is relative to hcp Ho (taken without spin, though weak 5d moments would lower it by about 20 meV per atom), ferromagnetic fcc Ni and grey Sn.", "Another structure of this formula, one from the Materials Project in space group P-62m, lies 10 meV per atom above the crystal.", "The relaxed crystal is itself among the listed phases, one from the Materials Project, and the Materials Project or the COD lists a sample in its space group.", "No lower state came from starting with parallel or opposed spins."]}, "run_times": {"relaxation_and_ground_state": ["The learned potential PET-OMat, first guess at the structure, which DFT may not use (12 atoms): 9 s on 4 vCPUs (AMD EPYC).", "Our DFT code, r²SCAN single point, 8 runs (12 atoms): from 15 s (160 k-points, light settings) to 51 s (144 k-points, spin-polarised, light settings) on 4 vCPUs (AMD EPYC), summing to 4.0 min.", "Our DFT code, r²SCAN single point, 4 runs: from 12 s (12 atoms, 144 k-points, spin-polarised, light settings) to 28 s (24 atoms, 80 k-points, spin-polarised, light settings) on 16 vCPUs (AMD EPYC), summing to 77 s.", "Our DFT code, r²SCAN relaxation (12 atoms, 168 k-points, 5 steps): 13 s on 16 vCPUs (AMD EPYC).", "Our DFT code, r²SCAN single point with band energies (12 atoms, 180 k-points, bands at 198 k-points): 15 s on 16 vCPUs (AMD EPYC)."]}}